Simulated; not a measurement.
{"formula": "NaClO3", "space_group": "P2_13", "property": "phonon spectrum", "method": {"name": "harmonic phonons by finite displacements in r²SCAN", "program": "The DFT code for the forces and phonopy 4.13 for the interpolation, with our own scripts for the force constants and sums", "known_error": "In our tests of r²SCAN on insulators without moments, the highest optical frequency at Γ, without any longitudinal shift, was typically 1.3% from the measured one (91 crystals) and the entropy at 298 K 1.2% (62), with nine in ten within about 6 and 4%, but one soft polar mode was 30% too low."}, "notes": ["The force constants are from frozen waves at 4 distinct wavevectors, on a superlattice that is at least 13 Å across.", "The LO–TO splitting is from Born charges and ε∞ found by perturbation theory with r²SCAN.", "The optical frequencies at Γ are without the shift of the longitudinal modes.", "The sums over the modes are given whether or not the crystal survives to each temperature, and leave out anharmonicity and thermal expansion.", "An instability between the calculated wavevectors could be missed, as could a weak one to a uniform strain.", "The Debye temperature is that of a Debye spectrum with the same mean frequency, and can lie far from the usual one, which rests on the sound waves.", "The dispersion's lines are in the reciprocal axes of the conventional cell, and run from Γ up to the wave that doubles the primitive cell. A point with * is interpolated, which is least sure for the lowest branches, and can make a real mode imaginary. At ζ = 0 the longitudinal modes have their shift for that direction.", "The remaining notes are on the crystal's structure and ground state.", "The gap in r²SCAN is typically 20 to 30% too narrow, by our tests."], "values": {"has_imaginary_modes": false, "highest_frequency_cm-1": 1037, "optical_frequencies_at_gamma_cm-1": [71, 71, 80, 80, 80, 88, 98, 98, 98, 126, 126, 126, 137, 137, 137, 142, 143, 143, 152, 152, 152, 193, 193, 193, 195, 195, 206, 206, 206, 209, 217, 217, 217, 474, 474, 476, 476, 476, 480, 480, 480, 615, 619, 619, 619, 943, 943, 943, 943, 958, 958, 970, 970, 970, 992, 992, 992], "highest_longitudinal_frequency_at_gamma_cm-1": 1037, "frequencies_at_zone_boundary_cm-1": {"X": [52, 52, 55, 55, 73, 73, 98, 98, 109, 109, 111, 111, 114, 114, 127, 127, 131, 131, 139, 139, 148, 148, 163, 163, 188, 188, 198, 198, 203, 203, 206, 206, 211, 211, 223, 223, 475, 475, 475, 475, 480, 480, 481, 481, 617, 617, 623, 623, 940, 940, 944, 944, 959, 959, 976, 976, 982, 982, 1019, 1019], "M": [70, 70, 72, 72, 89, 89, 91, 91, 103, 103, 109, 109, 123, 123, 123, 123, 129, 129, 137, 137, 147, 147, 164, 164, 193, 193, 197, 197, 200, 200, 206, 206, 214, 214, 221, 221, 474, 474, 475, 475, 481, 481, 482, 482, 617, 617, 622, 622, 939, 939, 943, 943, 959, 959, 963, 963, 995, 995, 1018, 1018], "R": [82, 82, 82, 82, 94, 94, 94, 94, 111, 111, 111, 111, 115, 115, 115, 115, 136, 136, 136, 136, 149, 149, 149, 149, 194, 194, 194, 194, 207, 207, 207, 207, 220, 220, 220, 220, 474, 474, 474, 474, 482, 482, 482, 482, 619, 619, 619, 619, 944, 944, 944, 944, 947, 947, 947, 947, 1012, 1012, 1012, 1012]}, "dispersion_cm-1": {"(ζ, 0, 0)": {"ζ = 0": [0, 0, 0, 71, 71, 80, 80, 84, 88, 98, 98, 98, 126, 126, 126, 137, 137, 138, 141, 143, 143, 152, 152, 168, 193, 193, 195, 195, 201, 206, 206, 207, 209, 217, 217, 242, 474, 474, 476, 476, 479, 480, 480, 481, 615, 619, 619, 625, 943, 943, 943, 946, 958, 958, 970, 970, 987, 992, 992, 1037], "ζ = 1/4*": [28, 29, 59, 67, 72, 76, 79, 90, 95, 101, 102, 106, 119, 119, 126, 131, 136, 140, 140, 141, 148, 150, 158, 167, 190, 192, 195, 197, 200, 203, 206, 208, 208, 215, 218, 235, 474, 475, 475, 476, 479, 480, 481, 481, 616, 618, 621, 624, 941, 941, 944, 945, 958, 964, 965, 975, 986, 988, 1003, 1032], "ζ = 1/2": [52, 52, 55, 55, 73, 73, 98, 98, 109, 109, 111, 111, 114, 114, 127, 127, 131, 131, 139, 139, 148, 148, 163, 163, 188, 188, 198, 198, 203, 203, 206, 206, 211, 211, 223, 223, 475, 475, 475, 475, 480, 480, 481, 481, 617, 617, 623, 623, 940, 940, 944, 944, 959, 959, 976, 976, 982, 982, 1019, 1019]}, "(ζ, ζ, 0)": {"ζ = 0": [0, 0, 0, 71, 71, 80, 80, 84, 88, 98, 98, 98, 126, 126, 126, 137, 137, 138, 141, 143, 143, 152, 152, 168, 193, 193, 195, 195, 201, 206, 206, 207, 209, 217, 217, 242, 474, 474, 476, 476, 479, 480, 480, 481, 615, 619, 619, 625, 943, 943, 943, 946, 958, 958, 970, 970, 987, 992, 992, 1037], "ζ = 1/4*": [40, 47, 70, 73, 77, 78, 88, 89, 93, 103, 106, 108, 114, 115, 123, 130, 132, 137, 141, 143, 147, 151, 163, 169, 188, 192, 197, 197, 199, 202, 205, 208, 211, 212, 217, 234, 473, 474, 475, 476, 480, 481, 481, 482, 616, 618, 622, 624, 939, 940, 944, 947, 958, 960, 965, 973, 986, 991, 1006, 1030], "ζ = 1/2": [70, 70, 72, 72, 89, 89, 91, 91, 103, 103, 109, 109, 123, 123, 123, 123, 129, 129, 137, 137, 147, 147, 164, 164, 193, 193, 197, 197, 200, 200, 206, 206, 214, 214, 221, 221, 474, 474, 475, 475, 481, 481, 482, 482, 617, 617, 622, 622, 939, 939, 943, 943, 959, 959, 963, 963, 995, 995, 1018, 1018]}, "(ζ, ζ, ζ)": {"ζ = 0": [0, 0, 0, 71, 71, 80, 80, 84, 88, 98, 98, 98, 126, 126, 126, 137, 137, 138, 141, 143, 143, 152, 152, 168, 193, 193, 195, 195, 201, 206, 206, 207, 209, 217, 217, 242, 474, 474, 476, 476, 479, 480, 480, 481, 615, 619, 619, 625, 943, 943, 943, 946, 958, 958, 970, 970, 987, 992, 992, 1037], "ζ = 1/4*": [49, 57, 75, 79, 82, 85, 85, 93, 100, 103, 106, 106, 110, 117, 120, 131, 131, 137, 139, 142, 143, 150, 165, 166, 189, 194, 195, 199, 200, 202, 207, 207, 212, 213, 213, 233, 473, 473, 475, 475, 481, 481, 482, 482, 616, 617, 622, 624, 939, 942, 942, 949, 954, 955, 962, 968, 990, 997, 1007, 1028], "ζ = 1/2": [82, 82, 82, 82, 94, 94, 94, 94, 111, 111, 111, 111, 115, 115, 115, 115, 136, 136, 136, 136, 149, 149, 149, 149, 194, 194, 194, 194, 207, 207, 207, 207, 220, 220, 220, 220, 474, 474, 474, 474, 482, 482, 482, 482, 619, 619, 619, 619, 944, 944, 944, 944, 947, 947, 947, 947, 1012, 1012, 1012, 1012]}}, "density_of_states": {"bin_width_cm-1": 100, "percent_of_modes": [14, 33, 13, 0, 13, 0, 7, 0, 0, 16, 4]}, "mean_frequency_cm-1": 384, "mean_frequency_by_element_cm-1": {"Na": 168, "Cl": 490, "O": 421}, "debye_temperature_of_the_mean_frequency_K": 737, "widest_gap_cm-1": 313, "branch_groups": [{"branches": 24, "range_cm-1": [0, 169], "kinetic_energy_percent": {"O": 57, "Na": 22, "Cl": 20}}, {"branches": 12, "range_cm-1": [188, 242], "kinetic_energy_percent": {"Na": 55, "O": 37}}, {"branches": 8, "range_cm-1": [473, 482], "kinetic_energy_percent": {"O": 88, "Cl": 12}}, {"branches": 4, "range_cm-1": [615, 625], "kinetic_energy_percent": {"O": 71, "Cl": 29}}, {"branches": 12, "range_cm-1": [938, 1037], "kinetic_energy_percent": {"O": 65, "Cl": 35}}], "zero_point_energy_meV_per_atom": 71.5, "vibrational_free_energy_meV_per_atom": {"50 K": 71, "100 K": 68, "200 K": 55, "298 K": 34, "600 K": -65, "1000 K": -250}, "vibrational_entropy_J_per_K_mol_atoms": {"50 K": 2.4, "100 K": 8.0, "200 K": 17.1, "298 K": 23.9, "600 K": 38.2, "1000 K": 50.1}, "isochoric_heat_capacity_J_per_K_mol_atoms": {"50 K": 5.2, "100 K": 10.7, "200 K": 15.6, "298 K": 18.4, "600 K": 22.4, "1000 K": 23.9}, "isochoric_specific_heat_at_298_K_J_per_g_K": 0.863, "mean_on_site_force_constant_N_per_m": {"Na": 43, "Cl": 814, "O": 273}, "rms_displacement_along_one_axis_at_298_K_Å": {"Na": 0.142, "Cl": 0.116, "O": 0.151}, "rms_displacement_along_one_axis_at_0_K_Å": {"Na": 0.071, "Cl": 0.051, "O": 0.074}}, "measured": ["Measured: Debye temperature 237 K (from elastic constants, ClO3 counted as one unit).", "Measured: Debye temperature 322.3 K (cubic, 298 K, from elastic constants, Hill average of room-temperature constants, ultrasonic pulse).", "Measured: Debye temperature 234 K.", "Measured: heat capacity 23.87 cal/(mol K) (301 K).", "Measured: heat capacity 100.8 J/(mol K) (G0_3, 298 K).", "Measured: heat capacity 24 cal/(mol K) (298 K).", "Measured: highest zone-centre phonon 984 cm⁻¹ (Raman).", "Measured: standard entropy 123.4 J/(mol K) (298 K).", "Measured: standard entropy 123.4 J/(mol K), or 24.68 J/(K·mol of atoms) (298 K).", "Measured: standard entropy 123.4 J/(mol K), or 24.68 J/(K·mol of atoms) (cubic)."], "structure": {"cell": {"a": 6.538}, "sites": [["Na", "4a", 0.0693, 0.0693, 0.0693], ["Cl", "4a", 0.4152, 0.4152, 0.4152], ["O", "12b", 0.0008, 0.1994, 0.4064]], "relaxed_in": "r²SCAN", "starting_structure": "a measured one from the Crystallography Open Database"}, "ground_state": {"method": "r²SCAN", "program": "dft", "energy_above_hull_meV_per_atom": 121, "magnetic_order": "none"}, "notes_on_the_results": {"notes": ["The zone's boundary is listed only where a wave doubles the cell. The softest mode there has 48% of its kinetic energy on O, 31% on Cl and 22% on Na, and moves the atoms mostly across the wavevector."]}, "run_times": {"this_property": ["r²SCAN single point, 11 runs (20 atoms, 32 k-points): 8 to 14 s each on 4 vCPUs (AMD EPYC), summing to 2.2 min.", "r²SCAN single point, 35 runs (40 atoms, 16 k-points): 9 to 14 s each on 16 vCPUs, summing to 6.4 min.", "r²SCAN DFPT permittivity and Born charges with their ground state (20 atoms, 32 k-points, further k-points of its own for the field's response): 7 s on 16 vCPUs (AMD EPYC).", "phonopy, phonon spectrum and thermal properties from given force constants (20 atoms): 3 s on 4 vCPUs (AMD EPYC).", "phonopy, phonon density of states from given force constants (20 atoms): 2 s on 4 vCPUs (AMD EPYC).", "phonopy, phonon dispersion from given force constants (20 atoms): 2 s on 4 vCPUs (AMD EPYC).", "Together these used 1.9 vCPU-hours."]}}